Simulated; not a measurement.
{"formula": "Pt4Cu3Al", "space_group": "I4/mmm", "property": "orbital make-up of the electronic states", "method": {"name": "r²SCAN, with Löwdin's projections of the states", "program": "our DFT code", "known_error": "In our tests on 61 crystals, our DFT code and VASP agreed within 0.05 eV on a centre and 1 point on a share nine times in ten, but another choice of orbitals often changes a share by 10 to 60% of itself, and typically moves a centre by 0.1 eV, or by 0.3 for an early metal's d and 0.7 for a metal's p."}, "notes": ["Our DFT code projects the states on free atoms' orbitals, made orthogonal by Löwdin's method, and our own script averages over energy, so counts and shares are approximate.", "A shell's centre is the mean energy of the middle 80% of its filled states, over all its element's atoms, and its marks are the means around their 10% and 90% points. Its count includes its share of the bonds, so a formally empty shell has one too.", "Energies are from the Fermi level, and states are counted down to −12 eV, or −17 for Al 3p. A shell may have gaps between its marks, so its centre is a mean and needn't be a level. Weight in a distant band can pull a mark far out, and the centre too.", "Densities of states are of both spins, and are converged to about 5%, except beside narrow peaks and in dips. Those at the Fermi level are averaged over about 0.1 eV, so beside a steep edge they take in its tail.", "The rest of the states lies in shells that aren't named, such as most elements' outer s, or in no orbital, as between the atoms. Most metals' empty p shells aren't projected on, so their neighbours' counts and shares take in part of that weight.", "These states are calculated without spin–orbit coupling, which would split Pt 5d."], "values": {"filled_shells": {"Pt 5d": {"electrons_per_atom": 9.1, "centre_eV": -3.33, "lower_mark_eV": -5.7, "upper_mark_eV": -0.9}, "Cu 3d": {"electrons_per_atom": 9.7, "centre_eV": -2.44, "lower_mark_eV": -4.4, "upper_mark_eV": -1.0}, "Al 3p": {"electrons_per_atom": 2.2, "centre_eV": -4.86, "lower_mark_eV": -7.6, "upper_mark_eV": -1.5}}, "states_at_the_fermi_level_per_eV_per_atom": 0.37, "mean_states_per_eV_per_atom_in_ranges_from_the_fermi_level": {"−1.5 to 0 eV": 1.19, "−0.3 to 0 eV": 0.37, "0 to 0.3 eV": 0.33, "0 to 1.5 eV": 0.25}, "shares_at_the_fermi_level_percent": {"Pt 5d": 45, "Cu 3d": 23, "Al 3p": 9, "the rest": 24}, "states_at_the_fermi_level_per_eV_per_atom_of_its_element": {"Pt 5d": 0.33, "Cu 3d": 0.23, "Al 3p": 0.25}}, "structure": {"cell": {"a": 3.98, "c": 13.728}, "sites": [["Pt", "8g", 0, 0.5, 0.1233], ["Cu", "2a", 0, 0, 0], ["Cu", "4e", 0, 0, 0.249], ["Al", "2b", 0, 0, 0.5]], "relaxed_in": "r²SCAN", "starting_structure": "a calculated one from the Alexandria database"}, "ground_state": {"method": "r²SCAN", "program": "our DFT code", "energy_above_hull_meV_per_atom": 0, "magnetic_order": "none"}, "notes_on_the_results": {"notes": ["Within 1.5 eV of the Fermi level the density of states, per eV and atom and averaged over about 0.1 eV, is highest (2.26) at the lower end of that range. Within 1.5 eV of the Fermi level it is lowest (0.20) at +0.95 eV."]}, "run_times": {"this_property": ["Our DFT code, r²SCAN single point with density of states (8 atoms, 9×9×9 k-mesh, 17×17×17 k-mesh for the density of states): 17 s on 16 vCPUs (AMD EPYC)."]}}